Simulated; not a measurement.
{"formula": "Ca3ZnON2", "space_group": "P4/mmm", "property": "refractive index and optical absorption", "method": {"name": "r²SCAN by independent particles, moved to HSE06's gap, without excitons, local fields, phonons or spin–orbit coupling", "program": "dft", "known_error": "In our tests on 54 crystals with direct gaps over 1.2 eV, it missed the refractive index measured below the gap by 3% on average, while Abbe numbers were about a quarter too high, and absorption near the edge was often only half the measured."}, "notes": ["The onsets share the error of HSE06's gap. In our tests on 150 semiconductors to which it gave 1 to 4 eV, HSE06 missed the measured gap by 0.3 eV on average, and was up to about 1 eV too narrow in ionic ones."], "structure": {"cell": {"a": 3.526, "c": 8.598}, "sites": [["Ca", "1a", 0, 0, 0], ["Ca", "2h", 0.5, 0.5, 0.266], ["Zn", "1b", 0, 0, 0.5], ["O", "1c", 0.5, 0.5, 0], ["N", "2g", 0, 0, 0.2879]], "relaxed_in": "r²SCAN", "starting_structure": "a calculated one from the Alexandria database"}, "values": {"refractive_index_at_long_wavelengths": 2.25, "electronic_permittivity": 5.06, "refractive_index_at_589_nm": 2.42, "refractive_index_at_589_nm_by_polarisation": {"across c": 2.22, "along c": 2.77}, "birefringence_at_long_wavelengths": 0.394, "birefringence_at_589_nm": 0.546, "abbe_number": null, "onset_of_direct_absorption_at_1_per_μm_eV": 2.82, "onset_above_band_gap_eV": 1.33, "onset_of_direct_absorption_at_10_per_μm_eV": 3.15, "direct_absorption_at_589_nm_per_μm": 0, "efficiency_of_an_ideal_solar_cell_0.5_μm_thick_by_direct_absorption_percent": 3.8}, "ground_state": {"method": "r²SCAN", "program": "dft", "energy_above_hull_meV_per_atom": 11, "magnetic_order": "none"}, "notes_on_the_results": {"notes": ["Every transition is moved up by 0.62 eV, which makes the least direct gap 2.20 eV, as in HSE06. The band gap in HSE06 is 1.49 eV, and without phonons nothing is absorbed between the two.", "The transition across r²SCAN's least direct gap, at Γ, is forbidden or nearly so: its Kane energy 2|p|²/m is under 0.01 eV. The first transition at that point whose mean Kane energy is 1 eV or more lies 0.62 eV higher.", "Direct absorption that is under 1 per μm, but can still matter in a thick piece, begins at the least direct gap of 2.20 eV.", "Some polarisation reaches 1 per μm at 2.75 eV, and at 2.84 eV all of them do, a spread of 0.09 eV. By axis, it is first reached at 2.84 eV across c and 2.75 eV along c.", "Up to 9 eV, the mean ε₂, smoothed, has 5 peaks, of which the lowest in energy and the most prominent are 6.8 at 3.7 eV, 5.5 at 4.4 eV, 5.0 at 5.8 eV and 4.6 at 8.2 eV.", "The mean index rises by 0.1755 from 656 to 486 nm, for an Abbe number of 8.1, which doesn't count, since the crystal absorbs at or near those wavelengths.", "Sunlight (AM1.5G) offers 29.5 mA/cm² above the band gap of 1.49 eV, of which a film 500 nm thick on a mirror, with no reflection at its front, absorbs 3.7 by direct transitions. With only the radiative loss of a perfect absorber with that gap, a film's efficiency would be 3.8%. With so indirect a gap a real film also absorbs with a phonon's help, as silicon does, and could be far more efficient.", "The remaining notes are on the crystal's structure and ground state.", "At its size, the gap in r²SCAN is typically 20 to 40% too narrow, by our tests, and can be under half the real one."]}, "run_times": {"this_property": ["HSE06 single point (7 atoms, 128 k-points): 8 s on 16 vCPUs (AMD EPYC).", "r²SCAN single point with independent-particle optics, 2 runs (7 atoms, 294 k-points): 9 s (1 k-point for the optics, 26 empty bands) and 2.0 min (38 empty bands) on 4 vCPUs (AMD EPYC).", "Together these used 11 vCPU-minutes."]}}